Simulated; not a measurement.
{"formula": "Ag3TeSe2", "space_group": "C2/m", "property": "electric field gradients and quadrupole couplings", "method": {"name": "r²SCAN+rVV10", "program": "dft", "known_error": "In our tests on 74 crystals, 83 quadrupole couplings of various elements lay typically 10% from the measured ones, and within 25% four times in five, though small ones can be far off."}, "notes": ["The gradients are for atoms at rest. Vzz is the tensor's principal value of largest size. A site's number counts its element's sites in the structure's order.", "Spin–orbit coupling is left out, which can move the gradients at and beside Te. In our tests it moved some heavy elements' by next to nothing, and Bi's in Bi₂Se₃ by over half."], "caution": "Some of these results are doubtful; see the notes after them.", "values": {"sites": {"Ag1": {"Vzz_1e21_V_per_m2": -8.63, "asymmetry": 0.41, "Vzz_axis": "along b"}, "Ag2": {"Vzz_1e21_V_per_m2": 12.3, "asymmetry": 0.21, "Vzz_axis": "at 84° to its shortest bond (to Se)"}, "Ag3": {"Vzz_1e21_V_per_m2": 6.07, "asymmetry": 0.73, "Vzz_axis": "at 83° to its shortest bond (to Se)"}, "Te": {"Vzz_1e21_V_per_m2": 57.6, "asymmetry": 0.03}, "Se1": {"Vzz_1e21_V_per_m2": 35.8, "asymmetry": 0.05}, "Se2": {"Vzz_1e21_V_per_m2": 18.1, "asymmetry": 0.71}}}, "structure": {"cell": {"a": 23.301, "b": 4.405, "c": 5.71, "beta": 92.88}, "sites": [["Ag", "4i", 0.0621, 0, 0.4486], ["Ag", "4i", 0.2615, 0, 0.6912], ["Ag", "4i", 0.4263, 0, 0.2135], ["Te", "4i", 0.1496, 0, 0.8325], ["Se", "4i", 0.1788, 0, 0.2823], ["Se", "4i", 0.4619, 0, 0.7646]], "relaxed_in": "r²SCAN+rVV10", "starting_structure": "a calculated one from the Alexandria database"}, "ground_state": {"method": "r²SCAN+rVV10", "program": "dft", "energy_above_hull_meV_per_atom": 101, "magnetic_order": "none"}, "notes_on_the_results": {"notes": ["At Ag3, a coarser mesh of k-points changes the gradient by 6%.", "By Löwdin's projections, Ag1's d orbitals hold 9.84 electrons, and dxy + dx²−y² − (dxz + dyz)/2 − dz² is +0.04, with z along the axis of Vzz; Ag2's d orbitals hold 9.87 electrons, and dxy + dx²−y² − (dxz + dyz)/2 − dz² is −0.01, with z along the axis of Vzz; Ag3's d orbitals hold 9.81 electrons, and dxy + dx²−y² − (dxz + dyz)/2 − dz² is +0.03, with z along the axis of Vzz. These counts move charge from anions to cations, so they compare only between sites with like neighbours, and to about 0.03 electron. A positive imbalance makes Vzz more positive, but uneven p orbitals, which aren't counted, often outweigh it.", "At Te, Se1 and Se2, a coarser mesh of k-points may change the gradient by up to a quarter, or by 0.04 × 10²¹ V/m² where it is small.", "The remaining notes are on the crystal's structure and ground state.", "Another structure of this formula, one from Alexandria in space group P2_1/m, lies 33 meV per atom below the crystal."]}, "run_times": {"this_property": ["r²SCAN+rVV10 single point with electric field gradients, 2 runs (12 atoms): 20 s (405 k-points) and 36 s (640 k-points) on 16 vCPUs (Intel Xeon).", "r²SCAN+rVV10 single point (12 atoms, 405 k-points): 53 s on 16 vCPUs (Intel Xeon).", "Together these used 29 vCPU-minutes."]}}